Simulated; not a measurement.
{"kind": "the pinning of a ferroelectric domain wall by a point defect", "material": "AlN", "phase": "wurtzite (P6₃mc), whose non-polar parent has flat hexagonal layers. That phase is assumed, and needn't be the stable one, nor switch in practice", "condition": "on its own relaxed lattice", "wall": "180° wall on (10-10), the zigzag inversion boundary IDB*", "defect": "Ca in place of Al, with a charge of −1", "site": "at (0.333, 0.667, 0) of the non-polar parent's cell", "method": "Plane-wave PAW DFT at 0 K, with no applied field and no zero-point energy, in our DFT code, whose builds are named with the runs below. The main method is r²SCAN+rVV10, on whose forces the structures were relaxed. The periodic cell has 432 sites and two walls, and is 24 Å long. Its vectors are held at the clean cell's, midway through a step. The defect repeats every 12.4 Å along the wall, one to 185 Å², and every energy is for that area. A uniform background balances its charge, with no correction. Its images make a charged sheet, whose field can attract a wall that is more polarisable than a domain. One wall was put at 4 places, 2.7 Å apart. At each, the defect began on its own site, wherever the switching had carried that, and its diffusion wasn't searched. Deep in a domain the defect lies 7.2 Å or more from either wall. Each time DFT relaxed it, the learned potential PET-MAD then relaxed 11 shaken copies, and DFT tried the lowest other forms that it found, and those from the wall's other places, if any. A wall's stated distance leaves out any slide or lean of under a fifth of a step. At its lowest place, the host's moves and any empty site count from a clean cell whose wall lies only about there, which can shift them by 0.1 Å or more. A climbing elastic band joins each place to the next. It began on the clean wall's path, and on another too where PET-MAD found a lower one from other orders of the moving rows. The wall was held flat, so that all the rows of atoms in one plane reverse together, and PET-MAD proposed the band's steps. A wall that moves row by row meets lower barriers. The values in r²SCAN, PBEsol, LDA and HSE06 are single points on the main method's structures, stretched to each one's own lattice, which tend to agree better than separate relaxations would. Our DFT code's energies are on a shifted 2×2×1 k-mesh, at a cutoff of 540 eV (510 in HSE06). Its search for lower electronic states was on for each of those points, which were closed shells, without spin.", "numerical_checks": "For 55 cases in AlN, GaN and ZnO, a cell of 1.5 or 2 times the area, with longer columns, changed 54 bindings by 0.012 eV on average (7% of their mean size, and 0.15 eV at most, though some under 0.04 eV rose by half or more), and one by 0.22 eV, or 46% (GaN's N vacancy with a charge of +3, which took another form in the wider cell). But the barrier through the defect, less the clean wall's, fell in 46 of the 47 that have one, on average by about 100% of its mean size, and in nine enough to change its sign. For three defects in PbTiO₃, at 2.25 times the area, those two changes were 27% and 87%. For six at HfO₂'s Pbca wall, at twice the area, they were 7% and 104%, and for a charged vacancy the second changed sign. At another of HfO₂'s (010) walls three bindings fell by 8 to 38%, most for a charged vacancy that had held the wall partway through a step. So barriers, and such bindings, hold only for the cell that is named. Other walls of fluorites, and the niobates, hadn't been compared so. In 16 cases VASP's bindings on the same structures differed by 4% on average. Three times as many shaken copies changed none of 15 defects in AlN, HfO₂ and PbTiO₃ by over 1 meV, but shakes can miss a lower form altogether. Only fluorites can have had such starts, and the method says if they did. ", "series": ["The 180° wall on (10-10), the zigzag inversion boundary IDB*, in AlN, on its own relaxed lattice, with a defect at (0.333, 0.667, 0) of the non-polar parent's cell, in a supercell of 432 sites, changing the defect", "The 180° wall on (10-10), the zigzag inversion boundary IDB*, in AlN, with Ca in place of Al, with a charge of −1, at (0.333, 0.667, 0) of the non-polar parent's cell, changing the cell's width"], "lab_check": "No measured barrier or binding energy was found, nor any directly measured wall energy, so those are unchecked. The main method met five of six marks on walls' structure and gap, which were set beforehand. At GaN's (10-10) wall one domain's Ga layers lie 7.5 pm along c from the other's N layers, against a measured 8 ± 1 (7% less), and the wall expands by 4.7 pm, against 0 ± 4, which is the miss (1.7% of the planes' spacing; Labat et al., doi:10.1021/acsnano.5b03857). That plane is lower than (11-20), as is seen. The gap there is unchanged within 0.4%, where luminescence suggests a fall of 0.55% (arXiv:1607.04036). That met its mark only barely, so small changes of a gap shouldn't be trusted. In GaN with 31% Sc, the steps between facing columns are 2% larger for the metals, and 15% smaller for N, than those imaged in a film that its authors modelled at that share (arXiv:2312.08645).", "frame": "The wall lies in the xy plane, with the domain A above it and B below, and a step moves it upwards, so that B grows. From the non-polar parent, A's cations are shifted against its anions towards +x, and B's towards −x, and at a 90° wall both towards +z as well. A row is a line of atoms along x.", "meanings": "The binding energy is how far the lowest of the wall's places lies below the defect deep in the domain that it prefers. It's about zero or negative for a defect that repels the wall. The highest climb is the largest rise from any place to a later one as the wall passes, where steps beyond those calculated are taken to have the clean barrier.", "binding_energy_eV": {"r²SCAN+rVV10": 0.146, "r²SCAN": 0.136, "PBEsol": 0.156, "LDA": 0.164, "HSE06": 0.148}, "energy_deep_in_B_less_that_deep_in_A_eV": {"r²SCAN+rVV10": 0.0, "r²SCAN": 0.0, "PBEsol": 0.0, "LDA": 0.0, "HSE06": 0.0}, "clean_wall's_barrier_eV": {"r²SCAN+rVV10": 6.034, "r²SCAN": 6.017, "PBEsol": 5.594, "LDA": 5.791, "HSE06": 5.947}, "barrier_of_the_step_through_the_defect_upwards_and_downwards_eV": {"r²SCAN+rVV10": [6.192, 5.863], "r²SCAN": [6.186, 5.87], "PBEsol": [5.723, 5.41], "LDA": [5.891, 5.564], "HSE06": [6.121, 5.799]}, "highest_climb_to_pass_the_defect_upwards_and_downwards_eV": {"r²SCAN+rVV10": [6.192, 6.18], "r²SCAN": [6.186, 6.153], "PBEsol": [5.75, 5.75], "LDA": [5.954, 5.954], "HSE06": [6.121, 6.095]}, "agreement": "The methods agree on the sign of the defect's binding energy to the wall, and span 17% of the largest value. The methods disagree on the sign of the barrier of the step through the defect, as the mean of its two directions, less the clean wall's, and span 121% of the largest value. The methods agree on the sign of the highest climb to pass the defect, in the harder direction, less the clean wall's barrier, and span 10% of the largest value.", "as_the_wall_passes": {"states": ["defect deep in A", "wall 3.6 Å below the defect", "top of band 1", "wall 0.9 Å below the defect", "top of band 2", "wall 1.8 Å above the defect", "top of band 3", "wall 4.5 Å above the defect", "defect deep in B"], "energies_eV": {"r²SCAN+rVV10": [0.0, -0.075, 6.021, -0.146, 6.046, 0.183, 5.937, 0.023, 0.0], "r²SCAN": [0.0, -0.076, 5.999, -0.136, 6.051, 0.181, 5.916, 0.023, 0.0], "PBEsol": [0.0, -0.061, 5.568, -0.156, 5.567, 0.156, 5.503, 0.02, 0.0], "LDA": [0.0, -0.063, 5.773, -0.164, 5.727, 0.162, 5.697, 0.021, 0.0], "HSE06": [0.0, -0.07, 5.916, -0.148, 5.973, 0.173, 5.847, 0.022, 0.0]}}, "in_r²SCAN+rVV10": {"clean_wall_energy_mJ_per_m2": 257, "single_domain": {"lattice_Å": {"a": 3.104, "c": 4.973}, "change_of_polarisation_as_the_wall_passes_by_Berry_phases_µC_per_cm2": 269.7}, "deep_in_A": {"Ca in place of Al": {"distances_to_the_nearest_counter_ions_Å": [2.19, 2.19, 2.19, 2.24, 2.97], "Bader_charge": 1.41}, "furthest_move_of_a_host_atom": "N, by 0.33 Å"}, "deep_in_B": {"Ca in place of Al": {"distances_to_the_nearest_counter_ions_Å": [2.19, 2.19, 2.19, 2.24, 2.97], "Bader_charge": 1.41}, "furthest_move_of_a_host_atom": "N, by 0.33 Å"}, "at_the_lowest_of_the_wall's_places": {"Ca in place of Al": {"distances_to_the_nearest_counter_ions_Å": [2.17, 2.17, 2.18, 2.34, 2.76], "Bader_charge": 1.41}, "furthest_move_of_a_host_atom": "N, by 0.34 Å"}}, "from_the_last_filled_level_to_the_first_empty_one_on_the_k-mesh_deep_in_A_deep_in_B_and_at_the_lowest_place_eV": {"about": "The charged sheet bends the bands across this cell, which can narrow these by 1 eV or more, and in a squat cell its images can widen them. So they're neither the crystal's gap nor a lone defect's level.", "r²SCAN+rVV10": [4.57, 4.57, 4.52], "HSE06": [5.38, 5.38, 5.34], "with_the_walls_and_no_defect": {"r²SCAN+rVV10": 5.18, "HSE06": 5.93}}, "structure_in_r²SCAN+rVV10": {"about": "The atoms within 3.9 Å of the defect at the lowest of the wall's places, in Å from it.", "atoms": ["Ca 0.000 0.000 0.000", "N -0.472 1.831 1.073", "N -0.472 -1.831 1.073", "N 0.216 0.000 -2.173", "N 2.343 0.000 -0.062", "N -2.757 0.000 0.051", "Al 2.065 0.000 -1.905", "Al -2.286 1.624 0.951", "Al -2.286 -1.625 0.951", "Al 0.212 -3.157 0.053", "Al 0.212 3.157 0.053", "Al 0.217 -1.600 2.738", "Al 0.217 1.600 2.738", "Al -0.442 1.567 -2.792", "Al -0.442 -1.567 -2.792", "Al 2.724 -1.546 0.868", "Al 2.724 1.546 0.868", "Al -2.901 0.000 -1.852", "N 0.116 3.100 -1.851", "N 0.116 -3.101 -1.850", "N -0.370 0.000 3.594", "N 2.122 -1.553 2.687", "N 2.122 1.553 2.687", "N 2.138 3.114 0.019", "N 2.138 -3.114 0.019"]}, "run_times": ["r²SCAN+rVV10 relaxation of the unit cell in our DFT code, with starts or steps proposed by the learned potential PET-MAD, and its Berry phases (4 atoms): 26 s on 8 vCPUs (AMD EPYC).", "r²SCAN+rVV10 relaxations and elastic bands of a clean wall in our DFT code, with starts or steps proposed by the learned potential PET-MAD (36 atoms): 259 s on 8 vCPUs (AMD EPYC).", "r²SCAN+rVV10 single points in our DFT code, with a search for lower electronic states (36 atoms): 39 s on 8 vCPUs (AMD EPYC).", "r²SCAN+rVV10 relaxations and elastic bands of the clean wall in the defect's cell, in our DFT code, with starts or steps proposed by the learned potential PET-MAD (432 atoms): 4,038 s on 32 vCPUs (AMD EPYC).", "r²SCAN+rVV10 relaxations of the defect with the wall at one place, in our DFT code, with starts or steps proposed by the learned potential PET-MAD, 6 runs (432 atoms): 336 to 969 s each on 16 vCPUs (AMD EPYC, Intel Xeon).", "r²SCAN+rVV10 relaxations in our DFT code, where the defect's forms at the wall's places differed, from each other's: 10 s on 16 vCPUs (Intel Xeon).", "r²SCAN+rVV10 elastic bands of one step of the wall, in our DFT code, with starts or steps proposed by the learned potential PET-MAD, 3 runs (432 atoms): 8,535 to 10,713 s each on 16 vCPUs (AMD EPYC, Intel Xeon).", "r²SCAN+rVV10 single points in our DFT code, with a search for lower electronic states, 2 runs (432 atoms): 626 to 2,625 s each on 16 vCPUs (AMD EPYC, Intel Xeon).", "r²SCAN relaxation of the unit cell in our DFT code, with starts or steps proposed by the learned potential PET-MAD, and its Berry phases (4 atoms): 22 s on 8 vCPUs (AMD EPYC).", "r²SCAN single points in our DFT code, with a search for lower electronic states, 2 runs (432 atoms): 438 to 1,245 s each on 16 vCPUs (AMD EPYC, Intel Xeon).", "PBEsol relaxation of the unit cell in our DFT code, with starts or steps proposed by the learned potential PET-MAD, and its Berry phases (4 atoms): 20 s on 8 vCPUs (AMD EPYC).", "PBEsol single points in our DFT code, with a search for lower electronic states, 2 runs (432 atoms): 320 to 1,055 s each on 16 vCPUs (AMD EPYC, Intel Xeon).", "LDA relaxation of the unit cell in our DFT code, with starts or steps proposed by the learned potential PET-MAD, and its Berry phases (4 atoms): 17 s on 8 vCPUs (AMD EPYC).", "LDA single points in our DFT code, with a search for lower electronic states, 2 runs (432 atoms): 318 to 902 s each on 16 vCPUs (AMD EPYC).", "HSE06 relaxation of the unit cell in our DFT code, with starts or steps proposed by the learned potential PET-MAD (4 atoms): 19 s on 8 vCPUs (AMD EPYC).", "HSE06 single points in our DFT code, with a search for lower electronic states (432 atoms): 184 s on one H200.", "HSE06 single points in our DFT code, with a search for lower electronic states (432 atoms): 345 s on one H100."]}